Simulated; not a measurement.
{"formula": "Na3Ce2ThS6", "space_group": "C2/m", "property": "electric field gradients and quadrupole couplings", "method": {"name": "r²SCAN", "program": "dft", "known_error": "In our tests on 74 crystals, none a known magnet or with a U, 83 quadrupole couplings lay typically 10% from the measured ones, but small ones can be far off, and in four salts with nearly degenerate d orbitals Fe's Mössbauer splittings were mostly 1.6 to 3 times too large."}, "notes": ["The gradients are for atoms at rest. Vzz is the tensor's principal value of largest size. A coupling is the size of eQVzz/h, for the isotope's tabulated quadrupole moment Q (Stone, IAEA, INDC(NDS)-0833, 2021). A site's number counts its element's sites in the structure's order.", "Spin–orbit coupling is left out, which can move the gradients at and beside Ce and Th. In our tests it moved some heavy elements' by next to nothing, and Bi's in Bi₂Se₃ by over half.", "We haven't compared a gradient at Th with measurement, so the known error doesn't cover it.", "The gradients are those of the magnetic state, whose order, uneven filling of the orbitals or slight distortion can give a site a gradient or an asymmetry that the structure's symmetry forbids. Where it makes a site's atoms differ, the largest is given. An NQR line leaves out the hyperfine field of that order, which would split it.", "The remaining notes are on the crystal's structure and ground state.", "r²SCAN leaves the 4f electron of trivalent Ce at the Fermi level, which can make an insulator a metal. A partly filled 4f shell has several states in r²SCAN, and a calculation can end in one that is up to 0.1 eV per atom above the lowest.", "r²SCAN can give a metal moments that are too large, or that the real one lacks, and can choose the wrong order."], "caution": "Some of these results are doubtful; see the notes after them.", "structure": {"cell": {"a": 7.159, "b": 12.403, "c": 7.073, "beta": 109.74}, "sites": [["Na", "2a", 0, 0, 0], ["Na", "4g", 0, 0.3322, 0], ["Ce", "4h", 0, 0.1667, 0.5], ["Th", "2d", 0, 0.5, 0.5], ["S", "4i", 0.2539, 0, 0.7373], ["S", "8j", 0.2424, 0.3375, 0.739]], "relaxed_in": "r²SCAN", "starting_structure": "a calculated one from the Alexandria database"}, "values": {"sites": {"Na1": {"Vzz_1e21_V_per_m2": 0.26, "asymmetry": 0.48, "Vzz_axis": "towards a neighbouring S", "isotope": "23Na", "quadrupole_coupling_size_MHz": 0.644, "highest_NQR_line_MHz": 0.334}, "Na2": {"Vzz_1e21_V_per_m2": -0.13, "asymmetry": 0.25, "Vzz_axis": "towards a neighbouring S", "isotope": "23Na", "quadrupole_coupling_size_MHz": 0.334, "highest_NQR_line_MHz": 0.169}, "Ce": {"Vzz_1e21_V_per_m2": null}, "Th": {"Vzz_1e21_V_per_m2": 5.72, "asymmetry": 0.2, "isotope": "229Th", "quadrupole_coupling_size_MHz": 430, "highest_NQR_line_MHz": 128}, "S1": {"Vzz_1e21_V_per_m2": -0.38, "asymmetry": 0.74, "isotope": "33S", "quadrupole_coupling_size_MHz": 0.638, "highest_NQR_line_MHz": 0.347}, "S2": {"Vzz_1e21_V_per_m2": -0.36, "asymmetry": 0.49, "isotope": "33S", "quadrupole_coupling_size_MHz": 0.603, "highest_NQR_line_MHz": 0.313}}}, "ground_state": {"method": "r²SCAN", "program": "dft", "energy_above_hull_meV_per_atom": 32, "magnetic_order": "antiferromagnetic", "kind_of_order_is_decided_in_this_method": false}, "notes_on_the_results": {"notes": ["In 10²¹ V/m², Vzz comes out as +3.62 (asymmetry 0.03) at Ce. That isn't given as a value, since the f shell may be partly filled, and this calculation can't be relied on for which of its orbitals are filled.", "At Th, S1 and S2, a coarser mesh of k-points may change the gradient by up to a quarter, or by 0.04 × 10²¹ V/m² where it is small.", "The remaining notes are on the crystal's structure and ground state.", "The magnetic order is undecided, since the lowest states are too close to rank with confidence.", "The ground state's Fermi level lies about 0.3 eV above a gap of about 0.4 eV, with 2 electrons between them for every 24 atoms."]}, "run_times": {"this_property": ["r²SCAN single point with electric field gradients, 2 runs (24 atoms, spin-polarised): 87 s (144 k-points) and 4.5 min (405 k-points) on 16 vCPUs."]}}